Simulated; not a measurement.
{"formula": "Ba2VBr6", "space_group": "P2_1/c", "property": "Bader charges", "method": {"name": "r²SCAN+U+rVV10 (U = 1 eV on V), with Bader's analysis of the density", "program": "our DFT code", "known_error": "In our tests on over 100 crystals, our DFT code's and VASP's mean charges of an element differed by 0.01 e in the median, and by about 0.3 e at most, in perchlorates, where our DFT code's match a calculation with all the electrons."}, "notes": ["A Bader charge is not an oxidation state: in a salt it's usually smaller, and in an alloy it also counts how the atoms share the space.", "Our own script averages the atoms' charges, and gives any maximum of the density on a bond between two like atoms of a non-metal or metalloid to those atoms.", "The remaining notes are on the crystal's structure and ground state.", "In our tests on five chlorides and bromides, the gap in r²SCAN with a U was up to 1.5 eV too narrow.", "r²SCAN+U+rVV10 can choose the wrong magnetic order, or give one to a crystal that really has none."], "caution": "The crystal's structure or ground state is in some doubt; see the notes after the results.", "values": {"mean_charges_e": {"Ba": 1.57, "V": 1.34, "Br": -0.75}, "mean_basin_volumes_Å3": {"Ba": 26.8, "V": 12.2, "Br": 36.3}}, "structure": {"cell": {"a": 6.893, "b": 8.158, "c": 12.112, "beta": 123.51}, "sites": [["Ba", "4e", 0.287, 0.1028, 0.7434], ["V", "2a", 0, 0, 0], ["Br", "4e", 0.1664, 0.0161, 0.2545], ["Br", "4e", 0.2095, 0.7078, 0.0458], ["Br", "4e", 0.3656, 0.1691, 0.0443]], "relaxed_in": "r²SCAN+U+rVV10 (U = 1 eV on V)", "starting_structure": "a calculated one from the Alexandria database"}, "ground_state": {"method": "r²SCAN+U+rVV10", "program": "our DFT code", "energy_above_hull_meV_per_atom": 6, "magnetic_order": "antiferromagnetic", "kind_of_order_is_decided_in_this_method": false}, "notes_on_the_results": {"notes": ["The remaining notes are on the crystal's structure and ground state.", "The magnetic order is undecided, since the lowest states are too close to rank with confidence.", "The gap depends on the order: in r²SCAN+U+rVV10 and on the same k-points, another state, with a net moment of 3.0 μB per formula unit, has a gap that is 0.13 eV narrower."]}, "run_times": {"this_property": ["Our DFT code, r²SCAN+U+rVV10 single point with Bader charges (18 atoms, 72 k-points, spin-polarised): 88 s on 16 vCPUs (Intel Xeon)."]}}